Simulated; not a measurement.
{"step": "SiHOCH(CH3)2* → CH3CH(CH3)O* + SiH*", "face": "C54-TiSi₂(111)", "about": "Part of a network of reactions for the thermal atomic layer deposition of TiSi2 on itself. The slab was cut from the crystal at rev-vdW-DF2's lattice (a = 4.805, b = 8.267, c = 8.541 Å), and is 6.9 Å thick, with its lowest 42% of atoms held and Si outermost. In rev-vdW-DF2 it had the lowest surface energy of 26 endings of 9 low-index faces that aren't polar, each in its smallest cell, at chemical potentials midway between those of the film's equilibria with its two neighbouring solids. In rev-vdW-DF2's tests of this slab with Cl, CO and an adatom, a finer k-mesh than the energies' moved an energy of adsorption by up to 0.01 eV (1.1%), a wider cell (where the site was the same) by 0.006 eV (0.5%), and more held layers by 0.04 eV (3.5%), where the percentages are of those energies' mean size. The film is taken to be this form of the crystal, though it may grow in another, or be amorphous.", "method": "Plane-wave PAW DFT in our DFT code. rev-vdW-DF2 made the structures and vibrations, from starts that learned potentials proposed, and r²SCAN+rVV10, optB88-vdW and RPBE are single points on those structures. optB88-vdW is close kin to rev-vdW-DF2, so their agreement shows little, and RPBE has no dispersion, so it binds large fragments too weakly. A star marks what is adsorbed. Each fragment is alone in its cell on a clean face, where a film that grows is crowded and rough. Energies are electronic, with no zero-point energy unless they say so. The slab is Ti24Si48, with its lowest 30 atoms held, in a cell of 1.36 nm² by 25 Å, with a dipole correction. Its k-mesh is 2×2 shifted for structures and 3×3 for energies, which are extrapolated from a Gaussian smearing of 0.2 eV. Each energy had a search for lower electronic states. rev-vdW-DF2's also tested for a magnet, and the other methods have spin only where it found one. Wavenumbers are with the slab held still, so by the reduced mass the stretch of a bond to one of its atoms is too low, by up to about half where that atom is much the lighter. Reactants and products are each at their lowest found, and apart, from runs that aren't among those timed here. Atoms count as bonded within 1.22 times the sum of their covalent radii plus 0.1 Å, and hollows of different stacking aren't told apart.", "search": "The learned potential PET-MAD began 18 scans and 40 guesses with the bonds half made, and refined the lowest, which it also tried at 24 other places. Another learned potential climbed from 32 copies of the lowest tops. DFT tried 4 of the lowest paths, and a lower one may exist. Moves between sites and conformers are taken to be faster than the step. One calculator jumped between all these structures, which is the likely cause of any warning on its trajectory's energy.", "known_errors": ["Against 15 barriers of small molecules on Ru, Rh, Ir and NiAl, derived from measurements (three are those of functionals that match molecular beams, one of them RPBE), the mean absolute error was 0.41 eV (46% of the mean size) in rev-vdW-DF2, 0.50 (55%) in r²SCAN+rVV10, 0.35 (39%) in optB88-vdW and 0.16 (18%) in RPBE. On average rev-vdW-DF2 put the 7 from the gas 0.56 eV (77%) too low, the 5 splittings on the surface 0.29 eV (31%) too low and the 3 recombinations 0.28 eV (22%) too high. In rev-vdW-DF2, 29 differences between them of over 0.2 eV (0.87 on average) were 58% off, and 86% had the right sign. So rev-vdW-DF2 missed our pass mark (0.2 eV and 25%, with differences under 50% off and 85% right in sign). RPBE met it. Trends between faces are barely tested. No measured case had a halogen, a precursor or a large ligand, or was on Mo or a silicide.", "A random 162 steps were searched again on PET-MAD alone, about three times as hard and from another seed. In rev-vdW-DF2 its top was over 0.1 eV lower (about 14% of a typical barrier) in 24, and that much higher in 11. Only 10 of the lower ones were converged saddles that lead to the products, and those were at most 0.5 eV lower.", "As a test of the program alone, VASP made r²SCAN+rVV10 single points on the same structures for 1099 steps of smaller fragments without spin. Its barriers differed from our DFT code's by a mean 0.004 eV (0.6% of their mean size), and by at most 0.03."], "outcome": "The top is a saddle that was converged on DFT's forces, with a negative curvature along its mode. DFT relaxations from its two sides gave the structures before and after it. Those could stop at 0.05 eV/Å, so either may be a shelf and no true minimum.", "top_above_the_reactants_eV": {"rev-vdW-DF2": 0.56, "r²SCAN+rVV10": 0.72, "optB88-vdW": 0.64, "RPBE": 0.98, "range": "0.42 eV, 58% of their mean size (0.16 eV without RPBE)"}, "reaction_energy_eV": {"rev-vdW-DF2": 0.14, "r²SCAN+rVV10": 0.21, "optB88-vdW": 0.24, "RPBE": 0.45, "range": "0.31 eV, 119% of their mean size (0.10 eV without RPBE)", "signs": "agree"}, "rates": {"about": "By transition-state theory, at kT/h over the highest in free energy of the top and the two sides, with no tunnelling, diffusion or count of equivalent paths. Where two fragments meet, a constant is per site, and is to be multiplied by both coverages. The adsorbate's atoms vibrate harmonically on a rigid slab, with imaginary modes and those under 50 cm⁻¹ raised to that, which understates the entropy of what is loosely bound.", "°C": [200, 300, 400], "forward": {"rev-vdW-DF2_zero_point_change_to_the_top_eV": -0.03, "rev-vdW-DF2_prefactor_over_the_top_at_300_°C_per_s": "6.6e+11", "log10_rate_constant_per_s": {"rev-vdW-DF2": [6.2, 7.2, 7.9], "r²SCAN+rVV10": [4.5, 5.8, 6.7], "optB88-vdW": [5.3, 6.5, 7.3], "RPBE": [1.8, 3.5, 4.8], "range": [4.4, 3.7, 3.1], "range_without_RPBE": [1.7, 1.4, 1.2]}}, "backward": {"rev-vdW-DF2_zero_point_change_to_the_top_eV": 0.0, "rev-vdW-DF2_prefactor_over_the_top_at_300_°C_per_s": "1.9e+12", "log10_rate_constant_per_s": {"rev-vdW-DF2": [7.8, 8.6, 9.1], "r²SCAN+rVV10": [6.9, 7.8, 8.5], "optB88-vdW": [8.0, 8.8, 9.3], "RPBE": [6.7, 7.6, 8.3], "range": [1.3, 1.2, 1.0], "range_without_RPBE": [1.1, 1.0, 0.8]}}}, "in_rev-vdW-DF2": {"apart": {"SiHOCH(CH3)2*": "Si to 2 Si and 1 Ti", "CH3CH(CH3)O*": "O to 1 Si and 1 Ti", "SiH*": "Si to 3 Si and 2 Ti"}, "along_the_path": {"before": {"eV_against_the_top_on_the_structures_mesh": -0.01, "parting_O11–Si12_Å": 1.91, "bonded": "O to 1 Si; Si to 3 Si and 2 Ti"}, "top": {"eV_against_the_top_on_the_structures_mesh": 0.0, "parting_O11–Si12_Å": 2.07, "bonded": "O to 1 Si; Si to 3 Si and 2 Ti"}, "after": {"eV_against_the_top_on_the_structures_mesh": -0.3, "parting_O11–Si12_Å": 2.96, "bonded": "O to 1 Si and 1 Ti; Si to 3 Si and 2 Ti"}}, "at_the_top": {"bonds_to_the_slab_Å": {"O11–Si(s)": [1.85], "Si12–Si(s)": [2.48, 2.62, 2.8], "Si12–Ti(s)": [2.48, 2.96]}, "own_bonds_Å": {"C1–C5": 1.52, "C5–C7": 1.52, "C5–O11": 1.49, "O11–Si12": 2.07, "Si12–H13": 1.5}, "bader_charge_e": -0.67, "bader_charges_e": {"C1": 0.03, "C5": 0.4, "C7": 0.01, "O11": -1.33, "Si12": 0.8}, "work_function_eV": {"clean": 4.68, "with_it": 4.15}, "d_band_centre_of_the_bonded_atoms_when_clean_eV": 1.08, "largest_move_of_a_slab_atom_Å": 0.42, "wavenumbers_cm-1": "72i 62 69 104 163 193 218 221 230 274 310 387 448 522 529 695 748 872 903 919 1072 1127 1155 1302 1313 1350 1366 1426 1426 1439 1449 2101 2915 2939 2942 3007 3009 3015 3016", "structure_Å": "C1 0.00 0.00 3.02; H2 -0.80 0.47 2.43; H3 -0.45 -0.47 3.90; H4 0.70 0.78 3.36; C5 0.73 -1.04 2.19; H6 0.02 -1.81 1.82; C7 1.86 -1.72 2.94; H8 2.35 -2.49 2.32; H9 2.62 -0.99 3.27; H10 1.45 -2.21 3.84; O11 1.22 -0.36 0.97; Si12 2.99 0.65 0.57; H13 3.19 1.14 1.98; Si(s) 1.55 -1.15 -0.67; Ti(s) 2.53 1.22 -1.80; Ti(s) 5.49 0.45 -1.00; Si(s) 4.37 2.79 -0.60; Si(s) 4.09 -1.51 0.06"}}, "run_times": ["a search for a fragment's poses with the learned potential PET-MAD (85 atoms): 535 s on 16 vCPUs (AMD EPYC).", "a search for a step's saddles with the learned potential PET-MAD (85 atoms): 1,193 s on 16 vCPUs (AMD EPYC).", "rev-vdW-DF2 search for a saddle and its ends in our DFT code, with the learned potential PET-MAD choosing the steps, 2 runs (85 atoms): 533 to 639 s each on 16 vCPUs (Intel Xeon).", "rev-vdW-DF2 relaxation of a slab in our DFT code (72 atoms): 25 s on 16 vCPUs (AMD EPYC).", "rev-vdW-DF2 single point on a slab in our DFT code, with a search for lower electronic states, 3 runs (72 to 85 atoms): 14 to 272 s each on 16 vCPUs (AMD EPYC).", "r²SCAN+rVV10 single point on a slab in our DFT code, with a search for lower electronic states, 2 runs (72 to 85 atoms): 85 to 131 s each on 16 vCPUs (AMD EPYC).", "optB88-vdW single point on a slab in our DFT code, with a search for lower electronic states, 2 runs (72 to 85 atoms): 27 to 41 s each on 16 vCPUs (AMD EPYC).", "RPBE single point on a slab in our DFT code, with a search for lower electronic states, 2 runs (72 to 85 atoms): 19 to 67 s each on 16 vCPUs (AMD EPYC, Intel Xeon).", "searches for saddles and their ends with a learned potential, and not DFT (85 atoms): 6 s on one shared H100.", "rev-vdW-DF2 force constants of an adsorbate by finite differences in our DFT code, 3 runs (85 atoms): 259 to 538 s each on 16 vCPUs (AMD EPYC, Intel Xeon)."]}